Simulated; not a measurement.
{"formula": "Cu2P7", "space_group": "C2/m", "property": "point defect", "of": {"defect": "O on P's site", "site": ["P", "8j", 0.1195, 0.3425, 0.1692]}, "method": {"name": "DD-RSH-CAM supercell at one k-point, with the atoms held where r²SCAN left them after a search in PBEsol, and corrected for its size", "program": "VASP 6.6.1, with our DFT code for the band gap and the permittivities, our DFT code for the step to the valence-band top, and pydefect 0.10.1 for the correction", "known_error": "Seventeen donors' levels were 0.19 eV from measured ones on average, but the six deeper than 0.1 eV were 0.4 off and the worst 1.7. Any check of this hybrid's levels against measurement, here or in the notes, used r²SCAN's step from the supercell's highest filled level to the valence-band top. None was repeated with the hybrid's own step, which is used here. That step is calculated in our DFT code, and is taken to be the same in VASP."}, "notes": ["Only the nearest neighbours are listed, so longer bonds may be left out."], "caution": "Some of these results are doubtful; see the notes after them.", "values": {"host_band_gap_eV": 1.28, "stable_charges": [0, -1], "further_charges_may_be_stable": true, "transition_levels": [{"charges": "0/-1", "above_valence_band_eV": 0.86, "below_conduction_band_eV": 0.42}]}, "structure": {"cell": {"a": 12.646, "b": 7.243, "c": 14.646, "beta": 107.51}, "sites": [["Cu", "4i", 0.0337, 0, 0.3557], ["Cu", "4i", 0.1562, 0, 0.9669], ["Cu", "4i", 0.2813, 0, 0.5732], ["Cu", "4i", 0.3809, 0, 0.2061], ["P", "4i", 0.1042, 0, 0.796], ["P", "4i", 0.2233, 0, 0.4074], ["P", "4i", 0.3462, 0, 0.0442], ["P", "4i", 0.472, 0, 0.6445], ["P", "8j", 0.0192, 0.2538, 0.5781], ["P", "8j", 0.0924, 0.2646, 0.0181], ["P", "8j", 0.1195, 0.3425, 0.1692], ["P", "8j", 0.2017, 0.2422, 0.6225], ["P", "8j", 0.2053, 0.2346, 0.7758]], "relaxed_in": "r²SCAN", "starting_structure": "a calculated one from the Materials Project"}, "ground_state": {"method": "r²SCAN", "program": "our DFT code", "energy_above_hull_meV_per_atom": 0, "magnetic_order": "none"}, "notes_on_the_results": {"notes": ["Charges from +1 to −1 were calculated, in a supercell of 108 atoms whose images lie 12.6 Å apart. There, at one mean-value k-point, away from Γ, VASP relaxed twelve defect structures with PBEsol, and then, with r²SCAN, the best at each charge that the defect held. A relaxation stops, often at its first step in the second functional, once it is predicted to gain under 4 meV more in the first or 8 meV in the second, and that gain is counted. One that runs out of steps may have up to 50 meV left. The size correction (after Kumagai and Oba) uses a static permittivity of 12.8 to 13.3 by axis. Of three sites it is on the one that is lowest at a charge of +1, by 0.71 and 0.75 eV in PBEsol. Its other charges were started only there, and on another site its levels may differ. Of the nine sites that P has, only three were calculated.", "VASP then ran DD-RSH-CAM on three of the defect's structures and on the perfect cell, with the atoms held. Those are the states that were stable in r²SCAN or might become so, and the hybrid hasn't tested any other charge. The valence-band top is the perfect cell's highest level, moved by DD-RSH-CAM's own step from its k-point to the true top, and the gap of 1.3 eV is DD-RSH-CAM's by our DFT code. The step from the perfect cell's highest filled level to the valence-band top is 0.26 eV, by two DD-RSH-CAM runs in our DFT code on r²SCAN's structures: the perfect supercell at its one k-point, and the crystal's own cell on a k-mesh. Having only one k-point shifts that level, usually downwards through the exact exchange, and counting the step from it cancels that error. DD-RSH-CAM's share of exact exchange falls from 100% at short range to 8% at long range, which is the inverse of the crystal's electronic permittivity, and is half way between at 0.4 Å. In our tests DD-RSH-CAM gives Cu₂O its measured gap, but makes those of CuCl, CuBr and CuI 0.5 to 0.8 eV too wide.", "A carrier is widely spread in the hybrid. In so small a cell its exchange with itself and the size correction then make its level too deep, so that isn't settled.", "A charge of +1 isn't counted, since its last carriers are probably the band's own, which only so small a cell holds near the defect.", "As the Fermi level rises through the gap, the defect's charge seems to go from +1 to 0, then −1. (+1/0) isn't settled, and came out 0.10 eV above the valence-band top and 1.18 eV below the conduction-band bottom. (0/−1) lies 0.86 eV above the valence-band top and 0.42 eV below the conduction-band bottom.", "Counting from the valence-band top, the study from r²SCAN's energies, in HSE06's gap of 1.3 eV, has (0/−1) at 0.41 eV. That puts (0/−1) 0.88 eV below HSE06's conduction-band bottom. Not all of that study's levels are settled.", "At a charge of +1, it has 2 P at 1.68 Å, where P had 3 P at 2.19 to 2.28 Å (of which 1 P is now 3.49 Å away), and lies 0.8 Å off the site, and one P atom has moved 0.8 Å away from the defect's site. At a charge of 0, with one unpaired electron and 49% of the atoms' spin on one P, it has 2 P at 1.68 Å, where P had 3 P at 2.19 to 2.28 Å (of which 1 P is now 3.39 Å away), and lies 0.8 Å off the site. At a charge of −1, it has 2 P at 1.67 Å, where P had 3 P at 2.19 to 2.28 Å (of which 1 P is now 3.36 Å away), and lies 0.8 Å off the site.", "At a charge of +1 a carrier has a wide orbital, which in so small a cell gains up to 0.12 eV too much by exchange with itself, so it may be bound that much less.", "The remaining notes are on the crystal's structure and ground state.", "At its size, the gap in r²SCAN is typically 20 to 40% too narrow, by our tests, and can be under half the real one."]}, "run_times": {"this_property": ["Our DFT code, r²SCAN DFPT permittivity and Born charges with their ground state (36 atoms, 64 k-points, further k-points of its own for the field's response): 5.2 min on 16 vCPUs (Intel Xeon).", "Our DFT code, RPA@r²SCAN dielectric matrix at one q-point with its ground state (36 atoms, 3 k-points, 2,668 empty bands, 100 eV screening cutoff): 5.8 min on 16 vCPUs (Intel Xeon).", "Our DFT code, DD-RSH-CAM single point (36 atoms, 30 k-points): 6.3 min on 32 vCPUs (Intel Xeon).", "Our DFT code, DD-RSH-CAM's screened stand-in single point with band energies (36 atoms, 30 k-points, bands at 1 k-point): 8.9 min on 32 vCPUs (Intel Xeon).", "Our DFT code, r²SCAN single point (36 atoms, 15 k-points): 27 s on 4 vCPUs (Intel Xeon Platinum 8223CL).", "Our DFT code, HSE06 single point with band energies (36 atoms, 30 k-points, bands at 1 k-point): 8.2 min on 32 vCPUs (Intel Xeon).", "Our DFT code, r²SCAN single point with band energies (36 atoms, 32 k-points, bands at 4 k-points): 19 s on 4 vCPUs (AMD EPYC 9R45).", "Our DFT code, r²SCAN DFPT Γ-point phonons, permittivity and Born charges with their ground state (36 atoms, 64 k-points, further k-points of its own for the field's response): 10 min on 16 vCPUs (Intel Xeon 6975P-C).", "pydefect, finite-size charge corrections, 13 runs: 2 to 3 s each on 4 vCPUs, summing to 29 s.", "Our DFT code, DD-RSH-CAM single point of the perfect supercell for the step to the valence-band top (108 atoms, 1 k-point): 73 s on 16 vCPUs (Intel Xeon).", "Our DFT code, DD-RSH-CAM single point with band edges for the step to the valence-band top (36 atoms, 32 k-points): 2.0 min on 16 vCPUs (Intel Xeon).", "Its runs, timed or not, include those on the perfect crystal, and the semilocal search for the defect's structures."]}}